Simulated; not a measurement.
{"formula": "Sc3Au2Ga4", "space_group": "C2/m", "property": "surface energy and work function", "of": {"face": "(0 0 1)", "termination": "Ga, with Sc at 0.17 Å beneath it as cut"}, "method": {"name": "r²SCAN on a slab", "program": "dft", "known_error": "In our r²SCAN tests, work functions were 0.2 eV too low on average and up to 0.7 (37 faces of 16 crystals), and five elements' mean surface energies within 21% of measurement; compounds' are untested."}, "notes": ["The surface stress is rough: in our test on one face of a metal, it went from 0.8 to 1.9 N/m with the mesh and the thickness.", "The cut breaks 18.1 Sc–Ga (3.11 Å), 9.0 Sc–Au (2.92 Å), 4.5 Ga–Ga (2.50 Å) and 4.5 Sc–Sc (3.33 Å) bonds per nm², for the two new faces together.", "The slab is bare and stoichiometric. A learned potential (PET-OMat) chose its cut and starting positions, from which r²SCAN relaxed it. A reconstruction may have been missed, and no other thickness was tried.", "The values leave out spin–orbit coupling."], "values": {"surface_energy_J_per_m2": 1.13, "work_function_eV": 4.14, "tensile_surface_stress_averaged_over_directions_N_per_m": 2.0, "outer_atoms_move_out_from_slab_middle_A": {"Ga": 0.07}}, "structure": {"cell": {"a": 10.125, "b": 4.373, "c": 8.155, "beta": 115.04}, "sites": [["Sc", "2a", 0, 0, 0], ["Sc", "4i", 0.3287, 0, 0.342], ["Au", "4i", 0.3936, 0, 0.7267], ["Ga", "4i", 0.0284, 0, 0.3652], ["Ga", "4i", 0.2543, 0, 0.9227]], "relaxed_in": "r²SCAN", "starting_structure": "a calculated one from the Alexandria database", "slab": {"atoms": 18, "thickness_A": 14.8, "surface_cell": {"a": 4.37, "b": 5.51, "gamma": 113.4}}}, "ground_state": {"method": "r²SCAN", "program": "dft", "energy_above_hull_meV_per_atom": 16, "magnetic_order": "none"}, "run_times": {"this_property": ["The learned potential PET-OMat, first guess at the structure, which DFT may not use (9 atoms): 7 s on 4 vCPUs (AMD EPYC).", "The learned potential PET-OMat, screening and relaxations of candidate slabs, 3 runs (at most 112 atoms): from 46 s (1 face) to 5.0 min (16 faces) on 16 vCPUs (AMD EPYC), summing to 6.8 min.", "r²SCAN relaxation in a fixed cell, 3 runs (cell with vacuum): from 28 s (18 atoms, 81 k-points, 5 steps) to 2.5 min (45 atoms, 20 k-points, 6 steps) on 16 vCPUs (Intel Xeon), summing to 4.7 min.", "r²SCAN single point, 6 runs: from 17 s (18 atoms, 169 k-points, cell with vacuum) to 2.3 min (45 atoms, 42 k-points, cell with vacuum) on 16 vCPUs, summing to 7.6 min.", "Together these used 5.1 vCPU-hours.", "These runs were for 3 cuts of its faces together."]}}